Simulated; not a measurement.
{"formula": "K2PtIn2O6", "space_group": "C2/m", "property": "refractive index and optical absorption", "method": {"name": "r²SCAN by independent particles, moved to HSE06's gap, without excitons, local fields, phonons or spin–orbit coupling", "program": "dft", "known_error": "In our tests on 54 crystals with direct gaps over 1.2 eV, it missed the refractive index measured below the gap by 3% on average, while Abbe numbers were about a quarter too high, and absorption near the edge was often only half the measured."}, "notes": ["If p, d or f levels of Pt form a band edge, spin–orbit coupling mixes them, which can brighten a weak or forbidden transition, though not one that parity forbids, and can shrink the spread between polarisations.", "If this gap lies between the filled and the empty d levels of Pt, excitations within that shell can absorb light far below it.", "The onsets share the error of HSE06's gap. We have no test on such crystals, and in our tests on nine compounds of Pd, Pt or Ir without moments, none an oxide, fluoride or chloride, HSE06 missed the measured gap by 0.3 eV on average, either way.", "Coordinates of k are in the reciprocal axes of the conventional cell.", "The remaining notes are on the crystal's structure and ground state.", "In our tests on compounds of Rh, Ir, Pd, Pt or Au with oxygen or a halogen, the gap in r²SCAN was typically 30 to 50% narrower than HSE06's, which may itself be too wide."], "caution": "Some of these results are doubtful; see the notes after them.", "values": {"refractive_index_at_long_wavelengths": 1.96, "electronic_permittivity": 3.85, "refractive_index_at_589_nm": 2.02, "refractive_index_at_589_nm_by_polarisation": {"perpendicular to the ab plane": 1.88, "along a": 2.08, "along b": 2.08}, "birefringence_at_long_wavelengths": 0.173, "birefringence_at_589_nm": 0.198, "abbe_number": 25, "onset_of_direct_absorption_at_1_per_μm_eV": 4.2, "onset_above_band_gap_eV": 0.42, "onset_of_direct_absorption_at_10_per_μm_eV": 4.42, "direct_absorption_at_589_nm_per_μm": 0, "efficiency_of_an_ideal_solar_cell_0.5_μm_thick_by_direct_absorption_percent": 0.0}, "structure": {"cell": {"a": 5.621, "b": 9.612, "c": 6.424, "beta": 106.52}, "sites": [["K", "4g", 0, 0.1664, 0], ["Pt", "2c", 0, 0, 0.5], ["In", "4h", 0, 0.335, 0.5], ["O", "4i", 0.2536, 0, 0.3273], ["O", "8j", 0.2121, 0.1576, 0.6732]], "relaxed_in": "r²SCAN", "starting_structure": "a guess, made by putting other elements into another crystal's structure, and relaxing or resizing it with learned potentials"}, "ground_state": {"method": "r²SCAN", "program": "dft", "energy_above_hull_meV_per_atom": 0, "magnetic_order": "none"}, "notes_on_the_results": {"notes": ["Every transition is moved up by 1.13 eV, which makes the least direct gap 4.09 eV, as in HSE06. The band gap in HSE06 is 3.78 eV, and without phonons nothing is absorbed between the two.", "The transition across r²SCAN's least direct gap, at the zone-boundary point k = (0, 1, 0.5), is forbidden or nearly so: its Kane energy 2|p|²/m is under 0.01 eV. The first transition at that point whose mean Kane energy is 1 eV or more lies 2.01 eV higher.", "Some polarisation reaches 1 per μm at 4.19 eV, and at 4.30 eV all of them do, a spread of 0.11 eV. The first polarisation lies along b and the last perpendicular to the ab plane, 90° apart.", "Up to 11 eV, the mean ε₂, smoothed by 0.1 eV, has 6 peaks, of which the lowest in energy and the most prominent are 1.1 at 4.7 eV, 6.1 at 5.8 eV, 5.8 at 6.4 eV and 7.9 at 7.1 eV.", "Spin–orbit coupling, which is left out, narrows the least direct gap by 0.14 eV, and may move the onsets by as much."]}, "run_times": {"this_property": ["HSE06 single point with band energies (11 atoms, 63 k-points, bands at 9 k-points): 15 s on 16 vCPUs (AMD EPYC).", "r²SCAN single point with independent-particle optics (11 atoms, 100 k-points, 90 bands, k·p interpolation between the k-points): 34 s on 4 vCPUs (AMD EPYC).", "r²SCAN single point with independent-particle optics (11 atoms, 100 k-points, 1 k-point for the optics, 24 empty bands): 11 s on 4 vCPUs (AMD EPYC).", "Together these used 7.0 vCPU-minutes."]}}